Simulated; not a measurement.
{"formula": "Ca3Rh4Sn4", "space_group": "I-43m", "property": "optical response and colour of a metal", "method": {"name": "r²SCAN", "program": "dft", "known_error": "In our tests on 21 metals, its reflectance near 633 nm missed the measured one by 4 percentage points in the median, but by 19 to 28 in copper, TiN and AuAl₂, and in an earlier test by 38 in VN."}, "notes": ["The spectrum is that of independent particles, without local fields or spin–orbit coupling. The free electrons' damping isn't calculated, but taken as 0.1 eV. The transitions between bands are smeared by 0.1 eV, and their lifetimes, which would smooth peaks and dips, are left out.", "A reflectance is a flat surface's at normal incidence, and the colour is that of its mirror reflection in daylight. They and ε are means over polarisations. The film is free-standing and has that mean ε, and the sunlight is AM1.5G. The sphere is far smaller than the wavelength, and a value for a range is a mean over photon energy. The dip is the lowest clear local minimum from 390 to 750 nm, and its place is only rough.", "The lowest plasmon is taken as the first energy at which ε₁ rises through zero with an ε₂ under 2, or under 5 if that zero is sharp. The strongest peak of energy loss can lie far higher. Over 8 eV ε₁ often grazes zero, so the plasmon can be many eV wide, and another zero could have counted. Its energy hasn't been tested against measurement."], "structure": {"cell": {"a": 7.984}, "sites": [["Ca", "6b", 0, 0.5, 0.5], ["Rh", "8c", 0.1277, 0.1277, 0.1277], ["Sn", "8c", 0.3095, 0.3095, 0.3095]], "relaxed_in": "r²SCAN", "starting_structure": "a calculated one, made by putting other elements into a structure from the Materials Project or the Crystallography Open Database and relaxing it with the learned potential PET-OMat"}, "values": {"unscreened_plasma_energy_of_free_electrons_eV": 2.5, "lowest_plasmon_eV": 11.65, "interband_onset_eV": null, "reflectance_percent": {"450 nm": 44, "550 nm": 46, "633 nm": 47, "650 nm": 48}, "permittivity_at_633_nm": {"ε1": 0.65, "ε2": 14}, "dip_in_reflectance": {"wavelength_nm": 400, "reflectance_percent": 37}, "interband_ε2": {"0.5 eV": 70, "0.75 eV": 49, "1 eV": 30, "1.25 eV": 16, "1.5 eV": 14, "2 eV": 13, "3 eV": 8.6, "5 eV": 6.5}, "colour_CIELAB": {"L*": 74, "a*": -4, "b*": 1, "C*": 4}, "sunlight_absorbed_by_an_opaque_piece_percent": 48, "daylight_through_a_10_nm_film_percent": 31, "absorption_of_a_small_sphere_in_water_um2_per_um3": {"400 to 700 nm": 20, "700 to 1350 nm": 8.0}, "mean_interband_ε2_from_800_to_2500_nm": 34}, "ground_state": {"method": "r²SCAN", "program": "dft", "energy_above_hull_meV_per_atom": 19, "magnetic_order": "none"}, "notes_on_the_results": {"notes": ["The mean ε₁ first rises through zero at 0.26 eV, but with an ε₂ of 89 that is too damped to count as a plasmon. The lowest zero that is sharp, or has little loss, is the plasmon at 11.65 eV.", "Up to 8 eV, the mean ε₂ of the transitions between bands has a local peak of 71 at 0.4 eV. It is already over 1 at 0.3 eV, the lowest energy that is looked at, so no onset is given. A clear window, in which it stays under 1 just above the plasmon, is looked for only where the plasmon lies under 5 eV.", "Between 0.5 and 5 eV, a small sphere of it in water absorbs with its most prominent peak at 4.24 eV, where its cross-section for each volume is 60 μm² per μm³ and ε is −1.0 + 6.5i. By 5 eV that cross-section has risen further, to 75. The sphere's plasmon needs ε₁ near −3.5 and a small ε₂."]}, "run_times": {"this_property": ["r²SCAN single point with independent-particle optics (11 atoms, 7×7×7 k-mesh, 185 bands, k·p interpolation between the k-points): 81 s on 4 vCPUs (AMD EPYC)."]}}